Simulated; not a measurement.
{"formula": "BiCuO2", "space_group": "P2_1/m", "property": "point defect", "of": {"defect": "Cu vacancy"}, "method": {"name": "r²SCAN+rVV10 supercell at one k-point, searched from several starting structures in PBEsol, corrected for its size, and set against HSE06's band edges", "program": "VASP 6.6.1, with our DFT code for the band edges and the permittivity, and pydefect 0.10.1 for the correction"}, "notes": ["Charges from +1 to −1 were calculated, in a supercell of 64 atoms whose images lie 9.7 Å apart. There, at one mean-value k-point, away from Γ, VASP relaxed ten defect structures with PBEsol, and then, with r²SCAN+rVV10, the best at each charge that the defect held. A relaxation stops, often at its first step in the second functional, once it is predicted to gain under 4 meV more in the first or 8 meV in the second, and that gain is counted. One that runs out of steps may have up to 50 meV left. The size correction (after Kumagai and Oba) uses a static permittivity of 7 to 37 by axis.", "Only the nearest neighbours are listed, so longer bonds may be left out.", "The remaining notes are on the crystal's structure and ground state.", "r²SCAN binds monovalent Cu in oxides too weakly against divalent Cu and the metal, by about 0.1 eV for each Cu atom in our test against measurement. So it makes Cu₂O unstable against CuO and Cu, though the real one is stable.", "r²SCAN+rVV10 puts Cu's and Ag's filled d levels too high, so such a compound's gap is typically 0.8 to 1.5 eV too narrow, and can close."], "caution": "Some of these results are doubtful; see the notes after them.", "structure": {"cell": {"a": 6.019, "b": 3.559, "c": 6.624, "beta": 117.71}, "sites": [["Bi", "2e", 0.0864, 0.25, 0.2723], ["Cu", "2e", 0.4667, 0.25, 0.8393], ["O", "2e", 0.1248, 0.25, 0.6964], ["O", "2e", 0.7994, 0.25, 0.9205]], "relaxed_in": "r²SCAN+rVV10", "starting_structure": "a calculated one from the Materials Project"}, "values": {"host_band_gap_eV": 1.83, "stable_charges": [0, -1], "transition_levels": [{"charges": "0/-1", "above_valence_band_eV": 0.04, "below_conduction_band_eV": 1.79, "kind": "shallow acceptor"}], "formation_energy_with_fermi_level_at_valence_band_top_eV": {"+1": 2.46, "0": 1.82, "-1": 1.87}, "formation_energy_with_fermi_level_in_mid_gap_eV": 0.95, "growth_for_these_energies": {"favours_the_defect": "most", "chemical_potentials_from_elements_at_0_K_eV": {"Cu": 0.0}, "in_equilibrium_with": ["the phases into which the crystal would decompose, in its place", "elemental Cu"]}}, "ground_state": {"method": "r²SCAN+rVV10", "program": "our DFT code", "energy_above_hull_meV_per_atom": 63, "magnetic_order": "none"}, "notes_on_the_results": {"notes": ["Aligned by the mean electrostatic potential, HSE06's valence-band top lies 0.66 eV below r²SCAN+rVV10's, and its conduction-band bottom 0.21 eV above r²SCAN+rVV10's, whose gap is 0.96 eV with the supercell's settings. These values leave out spin–orbit coupling, which narrows the ground state's gap by 0.07 eV. Unless it is said below, a deep level stays put while those edges move, so its depth changes by that edge's shift.", "The level (0/−1) is shallow: no deeper state of its hole was found by a search that began in PBEsol, and a hydrogen-like model with a calculated band mass of 1.4 free-electron masses binds it by roughly 0.044 eV. No positive state was found to be stable in the gap (though the crossing (+1/−1) lies only 0.30 eV inside the valence band).", "At a charge of −1, its 2 nearest O (at first 1.82 Å away) move about 0.1 Å outwards.", "At a charge of +1 it or the atoms near it can rearrange, but the best such structure that was found misses being stable by 0.64 eV where it comes nearest: one O atom nearby moves 2.0 Å, into the empty site, and then has 1 O at 1.52 Å.", "These energies put the crystal 63 meV per atom above its competing phases of other formulas, so it is taken as level with them, which narrows the chemical potentials' range or fixes them.", "O₂ is taken as no richer than at 1000 K and 1 bar, and all else is at 0 K. No growth is in equilibrium with so unstable a crystal. Its own atoms' chemical potentials are on average 0.06 eV higher than those that are used, and one element's may be many times that, which would shift the formation energies, but not the levels.", "The remaining notes are on the crystal's structure and ground state.", "Learned potentials relaxed some other structures of this formula and put them higher, and DFT didn't calculate them, so one may still be lower."], "on_the_method": {"known_error": "This sort of defect wasn't checked systematically, but donors' levels deeper than 0.1 eV were 0.4 eV from measured ones on average, and anion vacancies' 0.6 eV; formation energies were 0.5 eV off for Schottky and Frenkel pairs, nearly all in halides, and a like calculation of neutral oxygen vacancies was 0.8 eV off."}}, "run_times": {"this_property": ["Our DFT code, r²SCAN single point, 2 runs (8 atoms): 7 s (80 k-points) and 12 s (288 k-points) on 4 vCPUs (AMD EPYC).", "Our DFT code, r²SCAN single point with band energies, 3 runs (8 atoms, 80 k-points): from 9 s (bands at 42 k-points) to 17 s (bands at 153 k-points) on 4 vCPUs (AMD EPYC), summing to 35 s.", "Our DFT code, HSE06 single point with band energies (8 atoms, 128 k-points, bands at 2 k-points): 60 s on 16 vCPUs (AMD EPYC).", "Our DFT code, r²SCAN single point with band energies (8 atoms, 150 k-points, bands at 4 k-points): 9 s on 4 vCPUs (AMD EPYC).", "Our DFT code, r²SCAN DFPT Γ-point phonons, permittivity and Born charges with their ground state (8 atoms, 180 k-points, further k-points of its own for the field's response): 44 s on 16 vCPUs (AMD EPYC).", "pydefect, finite-size charge corrections, 9 runs: 2 to 3 s each on 4 vCPUs, summing to 19 s.", "Its runs, timed or not, include those on the perfect crystal, and any on an element, but not those behind its hull of competing phases."]}}